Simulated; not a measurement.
{"formula": "Na2GeO3", "space_group": "Cmc2_1", "property": "second-order optical susceptibility", "method": {"name": "r²SCAN perturbation theory to third order, for the electrons at low frequency with the ions held", "program": "The DFT code for the response for the crystal's structure, with our own scripts for the figures over directions", "known_error": "In our tests on 17 crystals with gaps over 1.5 eV in r²SCAN, a main entry was typically 15% from the one measured with infrared light and at worst 3 times it, in NaNO₂, and small entries were far rougher."}, "notes": ["The response has local fields but no excitons, and keeps r²SCAN's own gap, which is about 3.8 eV on its k-mesh, though a mesh can miss the band edges.", "d is half of χ⁽²⁾, in Voigt's notation with x, y and z along a, b and c. Symmetry, and Kleinman's at low frequency, gives the entries that aren't listed, and all change sign in the inverted crystal.", "A powder's d is Kurtz and Perry's root mean square over orientations, which ignores phase matching. The largest d is a size, without its sign.", "Miller's ratio is the powder's d over the cube of the mean linear susceptibility.", "The remaining notes are on the crystal's structure and ground state.", "The gap in r²SCAN is typically 20 to 30% too narrow, by our tests."], "structure": {"cell": {"a": 10.85, "b": 6.219, "c": 4.888}, "sites": [["Na", "8b", 0.1676, 0.161, 0], ["Ge", "4a", 0, 0.3358, 0.4626], ["O", "4a", 0, 0.3946, 0.0975], ["O", "8b", 0.1367, 0.2039, 0.5235]], "relaxed_in": "r²SCAN", "starting_structure": "a measured one from the Crystallography Open Database"}, "values": {"powder_d_pm_per_V": 0.17, "largest_d_with_pump_and_harmonic_polarised_alike_pm_per_V": 0.29, "light_polarised_for_that_d": "at θ = 54° from z and φ = 0° from x", "d_pm_per_V": {"d31": 0.24, "d32": 0.07, "d33": 0.03}, "refractive_indices_for_light_polarised": {"along a": 1.597, "along b": 1.603, "along c": 1.619}, "miller_ratio_pm_per_V": 0.044}, "measured": ["Measured: refractive index 1.59 (orthorhombic, at 589 nm).", "Measured: refractive index 1.59 (orthorhombic, at 589 nm, single value)."], "ground_state": {"method": "r²SCAN", "program": "dft", "energy_above_hull_meV_per_atom": 0, "magnetic_order": "none"}, "notes_on_the_results": {"notes": ["The structure was relaxed with older ones."]}, "run_times": {"this_property": ["r²SCAN DFPT Raman tensors and χ⁽²⁾ with their ground state (12 atoms, 36 k-points, further k-points of its own for the field's response): 56 s on 16 vCPUs (Intel Xeon)."]}}